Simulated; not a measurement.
{"formula": "CoRh6Ga5", "space_group": "Immm", "property": "magnetocrystalline anisotropy and orbital moments", "method": {"name": "r²SCAN with spin–orbit coupling, in the projected form, by second variation, summed by tetrahedra", "program": "dft", "known_error": "On 20 ferromagnetic metals in our tests, given their measured structures and orders, it had the measured easy direction for 16 and the anisotropy constant within a factor of two for 10, but another order can reverse its sign. r²SCAN has no unique form for spins that can tilt. On 60 random magnets with small cells, in the DFT code but with smearing, older PAW data and coarser k-meshes, the spin–orbit part in its multicollinear form, which we trust less, differed from the projected form's by a median of 21%, and had the other sign for 6. In the projected form, second variation came within 10% of self-consistent runs for 56 of the 58 of those that had both."}, "notes": ["These values belong to the calculated collinear order, which may well not be the real one, and another order would have others.", "The anisotropy is for 0 K, and includes the dipolar energy. We haven't tested the orbital moments against measurements.", "An element's sites are numbered as they come in the structure.", "The remaining notes are on the crystal's structure and ground state.", "r²SCAN can give a metal moments that are too large, or that the real one lacks, and can choose the wrong order."], "caution": "Some of these results are doubtful; see the notes after them.", "structure": {"cell": {"a": 4.227, "b": 5.989, "c": 12.694}, "sites": [["Co", "2a", 0, 0, 0], ["Rh", "4h", 0, 0.2437, 0.5], ["Rh", "8l", 0, 0.2528, 0.1688], ["Ga", "2d", 0.5, 0, 0.5], ["Ga", "4i", 0, 0, 0.332], ["Ga", "4j", 0.5, 0, 0.1593]], "relaxed_in": "r²SCAN", "starting_structure": "a calculated one from the Alexandria database"}, "values": {"anisotropy_constant_MJ_per_m3": 0.059, "anisotropy_energy_meV_per_magnetic_atom": 0.059, "easy_axis": "c", "hard_axis": "a", "direction_is_clear_of_the_k_point_error": false, "spin_magnetisation_T": 0.19, "orbital_moments_μB": {"spins along c": {"Co": 0.109, "Rh1": 0.004, "Rh2": 0.003}, "spins along b": {"Co": 0.104, "Rh1": 0.003, "Rh2": 0.003}}}, "ground_state": {"method": "r²SCAN", "program": "dft", "energy_above_hull_meV_per_atom": 0, "magnetic_order": "ferromagnetic", "kind_of_order_is_decided_in_this_method": false}, "notes_on_the_results": {"notes": ["Spin–orbit coupling is added to the collinear state by second variation. In r²SCAN the spin moments within atomic spheres are Co 2.14, Rh1 0.16, Rh2 0.09 μB.", "The easiest direction comes out as c. Spins along b cost 0.059 meV per magnetic atom more, and along a, the hardest, 0.105. The barrier between the first two is K = 0.059 MJ/m³, to within about 0.043 from the k-points and how they are summed. K is too near its error, so which direction is easier isn't settled.", "In meV per magnetic atom, the energy along b less that along c is made of +0.073 from spin–orbit coupling in second variation with smearing, −0.009 from removing the smearing and −0.004 from the dipolar fields between the atoms (without a sample's shape). Half the change in each element's spin–orbit energy is Co +0.042, Rh +0.024, Ga +0.000. That splits what two elements cause together equally between them, and would add up to the first part if second order were exact.", "Orbital moments are means over a site's atoms, projected on orthogonalised (Löwdin) atomic orbitals, in second variation, and positive where parallel to the atom's spin.", "The anisotropy field 2|K|/M would be 0.78 T and the hardness 1.42, but no field, magnetic hardness or energy product is given as a value, since K's sign isn't settled.", "The dipolar part is summed over the spin density of the run without spin–orbit coupling. It leaves out each atom's field on itself, taking an atom to be all the points that lie nearest to it.", "In its projected form, r²SCAN sees the spin density only along the direction that is being tested, so a tilt of the spins away from that direction has no exchange field.", "The finest k-mesh has 1,944 points. The directions' energies are summed on it by tetrahedra, which have no smearing but converge more slowly with the k-mesh. The density, the spin and orbital moments and the elements' shares have a Gaussian smearing of 0.1 eV. The PAW data and the cutoff, of 561 eV, are the defaults of the DFT code.", "The remaining notes are on the crystal's structure and ground state.", "The magnetic order is undecided, since the states that were compared may fill their orbitals differently."]}, "run_times": {"this_property": ["r²SCAN single point (12 atoms, 243 k-points, spin-polarised): 36 s on 4 vCPUs (Intel Xeon).", "NumPy and SciPy, dipolar sum over the spin density: 6 s on 4 vCPUs (Intel Xeon).", "r²SCAN single point with force-theorem magnetic anisotropy, continued from the converged state (12 atoms, 243 k-points, 1,944-point k-mesh for the non-self-consistent bands, spin-polarised): 6.3 min on 4 vCPUs (Intel Xeon).", "Together these used 28 vCPU-minutes."]}}